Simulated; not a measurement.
{"formula": "MgHgSn2P4", "space_group": "I-4", "property": "point defect", "of": {"defect": "Hg on Mg's site"}, "method": {"name": "DD-RSH-CAM supercell at one k-point, with the atoms held where r²SCAN+rVV10 left them after a search in PBEsol, and corrected for its size", "program": "VASP 6.6.1, with our DFT code for the band gap and the permittivities, and pydefect 0.10.1 for the correction"}, "notes": ["Charges from +2 to −2 were calculated, in a supercell of 48 atoms whose images lie 10.9 Å apart. There, at one mean-value k-point, away from Γ, VASP relaxed 17 defect structures with PBEsol, and then, with r²SCAN+rVV10, the best at each charge that the defect held. A relaxation stops, often at its first step in the second functional, once it is predicted to gain under 4 meV more in the first or 8 meV in the second, and that gain is counted. One that runs out of steps may have up to 50 meV left. The size correction (after Kumagai and Oba) uses a static permittivity of 13.6 to 13.9 by axis.", "An electron that might trap itself beside it wasn't sought. Only the nearest neighbours are listed, so longer bonds may be left out.", "The remaining notes are on the crystal's structure and ground state.", "Without spin–orbit coupling, a narrow gap in r²SCAN+rVV10 of a compound of Sb, Te, Hg or Tl can be too wide as well as too narrow."], "values": {"host_band_gap_eV": 1.38, "stable_charges": [0], "transition_levels": []}, "structure": {"cell": {"a": 5.889, "c": 11.505}, "sites": [["Mg", "2a", 0, 0, 0], ["Hg", "2c", 0, 0.5, 0.25], ["Sn", "2b", 0, 0, 0.5], ["Sn", "2d", 0, 0.5, 0.75], ["P", "8g", 0.2457, 0.2527, 0.6237]], "relaxed_in": "r²SCAN+rVV10", "starting_structure": "a calculated one from the Open Quantum Materials Database"}, "ground_state": {"method": "r²SCAN+rVV10", "program": "our DFT code", "energy_above_hull_meV_per_atom": 43, "magnetic_order": "none"}, "notes_on_the_results": {"notes": ["VASP then ran DD-RSH-CAM on one of the defect's structures and on the perfect cell, with the atoms held. Those are the states that were stable in r²SCAN or might become so, and the hybrid hasn't tested any other charge. The valence-band top is the perfect cell's highest level, moved by r²SCAN's step from its k-point to the true top, and the gap of 1.4 eV is DD-RSH-CAM's by our DFT code. These values leave out spin–orbit coupling, which narrows the ground state's gap by 0.02 eV. DD-RSH-CAM's share of exact exchange falls from 100% at short range to 10% at long range, which is the inverse of the crystal's electronic permittivity, and is half way between at 0.4 Å.", "The defect is neutral at every Fermi level, with no level found in the gap. No positive state was found to be stable in the gap. No negative state was found to be stable in the gap.", "Counting from the valence-band top, the study from r²SCAN+rVV10's energies, in HSE06's gap of 1.3 eV, has no level in the gap.", "At a charge of 0, it has 4 P at 2.54 Å, where Mg had 4 P at 2.53 Å."], "on_the_method": {"known_error": "This sort of defect wasn't checked systematically, but donors' levels deeper than 0.1 eV were 0.4 eV from measured ones on average, and anion vacancies' 0.2 eV."}}, "run_times": {"this_property": ["Our DFT code, r²SCAN DFPT permittivity and Born charges with their ground state (8 atoms, 128 k-points, 9×9×9 k-mesh for the density and further k-points of its own for the field's response): 1.8 min on 16 vCPUs (Intel Xeon).", "Our DFT code, RPA@r²SCAN dielectric matrix at one q-point with its ground state (8 atoms, 4 k-points, 832 empty bands, 150 eV screening cutoff): 16 s on 16 vCPUs (AMD EPYC).", "Our DFT code, DD-RSH-CAM single point (8 atoms, 75 k-points): 50 s on 16 vCPUs (AMD EPYC).", "Our DFT code, DD-RSH-CAM's screened stand-in single point with band energies (8 atoms, 75 k-points, bands at 1 k-point): 68 s on 16 vCPUs (AMD EPYC).", "Our DFT code, r²SCAN single point, 2 runs (8 atoms): 6 s (4×4×4 k-mesh) and 10 s (200 k-points) on 4 vCPUs (AMD EPYC).", "Our DFT code, r²SCAN single point with band energies, 2 runs (8 atoms, 4×4×4 k-mesh): 6 s (bands at 18 k-points) and 11 s (bands at 62 k-points) on 4 vCPUs (AMD EPYC).", "Our DFT code, HSE06 single point with band energies (8 atoms, 75 k-points, bands at 2 k-points): 27 s on 16 vCPUs (AMD EPYC 9R45).", "Our DFT code, r²SCAN single point with band energies (8 atoms, 5×5×5 k-mesh, bands at 4 k-points): 28 s on 4 vCPUs (AMD EPYC 7R43).", "Our DFT code, r²SCAN DFPT Γ-point phonons, permittivity and Born charges with their ground state (8 atoms, 128 k-points, 9×9×9 k-mesh for the density and further k-points of its own for the field's response): 85 s on 16 vCPUs (Intel Xeon).", "pydefect, finite-size charge corrections, 15 runs: 2 to 3 s each on 4 vCPUs (AMD EPYC), summing to 31 s.", "Its runs, timed or not, include those on the perfect crystal, and the semilocal search for the defect's structures."]}}